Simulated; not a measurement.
{"step": "Mo(PhEt)2* → Mo(cyclo[C(CHCH3)CHCHCHCHCH])(PhEt)* + H*", "abbreviations": {"PhEt": "ethylbenzene, C8H10"}, "face": "Mo(321)", "about": "Part of a network of reactions for the thermal atomic layer deposition of Mo on itself. The slab was cut from the crystal at rev-vdW-DF2's lattice (a = 3.149 Å), and is 8.2 Å thick, with its lowest 45% of atoms held. It has narrow (110) terraces, between close-packed steps. In rev-vdW-DF2's tests of this slab with Cl, CO and an adatom, a finer k-mesh than the energies' moved an energy of adsorption by up to 0.02 eV (0.9%), a wider cell (where the site was the same) by 0.010 eV (0.5%), and more held layers by 0.007 eV (0.4%), where the percentages are of those energies' mean size.", "method": "Plane-wave PAW DFT in our DFT code. rev-vdW-DF2 made the structures and vibrations, from starts that learned potentials proposed, and r²SCAN+rVV10, optB88-vdW and RPBE are single points on those structures. optB88-vdW is close kin to rev-vdW-DF2, so their agreement shows little, and RPBE has no dispersion, so it binds large fragments too weakly. A star marks what is adsorbed. Each fragment is alone in its cell on a clean face, where a film that grows is crowded and rough. Energies are electronic, with no zero-point energy unless they say so. The slab is Mo99, with its lowest 45 atoms held, in a cell of 1.67 nm² by 27.5 Å, with a dipole correction. Its k-mesh is 2×2 shifted for structures and 2×2 shifted for energies, which are extrapolated from a Gaussian smearing of 0.2 eV. Each energy had a search for lower electronic states. rev-vdW-DF2's also tested for a magnet, and the other methods have spin only where it found one. Wavenumbers are with the slab held still, so by the reduced mass the stretch of a bond to one of its atoms is too low, by up to about half where that atom is much the lighter. Reactants and products are each at their lowest found, and apart, from runs that aren't among those timed here. For a metal complex that any cycle doses, a whole silane, H2, O2, O3 and N2O, that is only among the forms in which it lands from the gas. Free molecules and solids were relaxed in rev-vdW-DF2 too, in cells and meshes of their own, and each method has one cutoff for them and the slab. Atoms count as bonded within 1.22 times the sum of their covalent radii plus 0.1 Å, and hollows of different stacking aren't told apart.", "search": "The learned potential PET-MAD began 18 scans and 40 guesses with the bonds half made, and refined the lowest, which it also tried at 24 other places. Another learned potential climbed from 32 copies of the lowest tops. DFT tried 2 of the lowest paths, and a lower one may exist. Moves between sites and conformers are taken to be faster than the step. One calculator jumped between all these structures, which is the likely cause of any warning on its trajectory's energy.", "known_errors": ["Against 15 barriers of small molecules on Ru, Rh, Ir and NiAl, derived from measurements (three are those of functionals that match molecular beams, one of them RPBE), the mean absolute error was 0.41 eV (46% of the mean size) in rev-vdW-DF2, 0.50 (55%) in r²SCAN+rVV10, 0.35 (39%) in optB88-vdW and 0.16 (18%) in RPBE. On average rev-vdW-DF2 put the 7 from the gas 0.56 eV (77%) too low, the 5 splittings on the surface 0.29 eV (31%) too low and the 3 recombinations 0.28 eV (22%) too high. In rev-vdW-DF2, 29 differences between them of over 0.2 eV (0.87 on average) were 58% off, and 86% had the right sign. So rev-vdW-DF2 missed our pass mark (0.2 eV and 25%, with differences under 50% off and 85% right in sign). RPBE met it. Trends between faces are barely tested. No measured case had a halogen, a precursor or a large ligand, or was on Mo or a silicide.", "In all 26 whole reactions that were checked against tabulated enthalpies (of metal halides, carbonyls and RuO₄), all four methods put the way from the gaseous precursor to the film too far uphill, by a mean 1.6 to 1.9 eV a molecule (47% to 57% of the mean size). Their spread doesn't show this error, and how it's shared among the steps is unknown.", "A random 162 steps were searched again on PET-MAD alone, about three times as hard and from another seed. In rev-vdW-DF2 its top was over 0.1 eV lower (about 14% of a typical barrier) in 24, and that much higher in 11. Only 10 of the lower ones were converged saddles that lead to the products, and those were at most 0.5 eV lower.", "As a test of the program alone, VASP made r²SCAN+rVV10 single points on the same structures for 1099 steps of smaller fragments without spin. Its barriers differed from our DFT code's by a mean 0.004 eV (0.6% of their mean size), and by at most 0.03."], "outcome": "The top is a saddle that was converged on DFT's forces, with a negative curvature along its mode. DFT relaxations from its two sides gave the structures before and after it. Those could stop at 0.05 eV/Å, so either may be a shelf and no true minimum.", "top_above_the_reactants_eV": {"rev-vdW-DF2": 0.42, "r²SCAN+rVV10": 0.43, "optB88-vdW": 0.51, "RPBE": 0.77, "range": "0.35 eV, 66% of their mean size (0.09 eV without RPBE)"}, "top_above_the_free_molecule_eV": {"rev-vdW-DF2": -5.33, "r²SCAN+rVV10": -5.95, "optB88-vdW": -5.02, "RPBE": -2.12, "range": "3.83 eV, 83% of their mean size (0.93 eV without RPBE)", "signs": "agree"}, "reaction_energy_eV": {"rev-vdW-DF2": -0.76, "r²SCAN+rVV10": -0.94, "optB88-vdW": -0.68, "RPBE": -0.1, "range": "0.84 eV, 135% of their mean size (0.26 eV without RPBE)", "signs": "agree"}, "rates": {"about": "By transition-state theory, at kT/h over the highest in free energy of the top and the two sides, with no tunnelling, diffusion or count of equivalent paths. Where two fragments meet, a constant is per site, and is to be multiplied by both coverages. The adsorbate's atoms vibrate harmonically on a rigid slab, with imaginary modes and those under 50 cm⁻¹ raised to that, which understates the entropy of what is loosely bound.", "°C": [200, 300, 400], "forward": {"rev-vdW-DF2_zero_point_change_to_the_top_eV": -0.16, "rev-vdW-DF2_prefactor_over_the_top_at_300_°C_per_s": "1.4e+12", "log10_rate_constant_per_s": {"rev-vdW-DF2": [9.4, 9.9, 10.3], "r²SCAN+rVV10": [9.2, 9.8, 10.2], "optB88-vdW": [8.4, 9.1, 9.6], "RPBE": [5.7, 6.8, 7.7], "range": [3.7, 3.1, 2.6], "range_without_RPBE": [1.0, 0.8, 0.7]}}, "backward": {"rev-vdW-DF2_zero_point_change_to_the_top_eV": 0.0, "rev-vdW-DF2_prefactor_over_the_top_at_300_°C_per_s": "2.2e+13", "log10_rate_constant_per_s": {"rev-vdW-DF2": [0.7, 2.9, 4.5], "r²SCAN+rVV10": [-1.3, 1.3, 3.1], "optB88-vdW": [0.6, 2.9, 4.5], "RPBE": [4.0, 5.7, 6.9], "range": [5.3, 4.4, 3.8], "range_without_RPBE": [2.0, 1.6, 1.4]}}, "from_the_gas": {"about": "Of an ideal gas that is trapped at every collision, and then either leaves or takes this step, on 15 sites a nm².", "collisions_per_site_and_s_at_10_Pa": [4600.0, 4200.0, 3900.0], "log10_chance_per_collision": {"rev-vdW-DF2": [0.0, 0.0, 0.0], "r²SCAN+rVV10": [0.0, 0.0, 0.0], "optB88-vdW": [0.0, 0.0, 0.0], "RPBE": [0.0, 0.0, 0.0], "range": [0.0, 0.0, 0.0], "range_without_RPBE": [0.0, 0.0, 0.0]}}}, "in_rev-vdW-DF2": {"apart": {"Mo(PhEt)2*": "Mo to 6 Mo; C to 1 Mo (×4); C to 2 Mo (×5); H to 1 Mo", "Mo(cyclo[C(CHCH3)CHCHCHCHCH])(PhEt)*": "Mo to 6 Mo; C to 2 Mo (×3); C to 1 Mo (×9)", "H*": "H to 2 Mo"}, "along_the_path": {"before": {"eV_against_the_top_on_the_structures_mesh": -0.44, "parting_C6–H8_Å": 1.1, "bonded": "Mo to 6 Mo; C to 1 Mo (×4); C to 2 Mo (×5); H to 1 Mo"}, "top": {"eV_against_the_top_on_the_structures_mesh": 0.0, "parting_C6–H8_Å": 1.57, "bonded": "Mo to 6 Mo; C to 1 Mo (×6); H to 1 Mo (×2); C to 2 Mo (×4)"}, "after": {"eV_against_the_top_on_the_structures_mesh": -0.45, "parting_C6–H8_Å": 2.64, "bonded": "Mo to 6 Mo; C to 1 Mo (×6); H to 3 Mo; C to 2 Mo (×4); H to 1 Mo"}}, "at_the_top": {"bonds_to_the_slab_Å": {"Mo1–Mo(s)": [2.59, 2.67, 2.7, 2.88, 3.1, 3.13], "C6–Mo(s)": [2.37], "H8–Mo(s)": [1.83], "C9–Mo(s)": [2.15], "C10–Mo(s)": [2.38, 2.45], "C12–Mo(s)": [2.39, 2.61], "C14–Mo(s)": [2.4, 2.52], "C16–Mo(s)": [2.2], "C18–Mo(s)": [2.39], "C30–Mo(s)": [2.28, 2.42], "H31–Mo(s)": [2.17], "C32–Mo(s)": [2.22], "C34–Mo(s)": [2.6]}, "own_bonds_Å": {"C2–C6": 1.51, "C6–C9": 1.46, "C9–C10": 1.46, "C10–C12": 1.47, "C12–C14": 1.47, "Mo1–C16": 2.66, "C14–C16": 1.48, "C9–C18": 1.45, "C16–C18": 1.48, "C20–C24": 1.53, "Mo1–C27": 2.3, "C24–C27": 1.51, "Mo1–C28": 2.56, "C27–C28": 1.42, "C28–C30": 1.47, "C30–C32": 1.45, "C32–C34": 1.43, "Mo1–C36": 2.3, "C27–C36": 1.43, "C34–C36": 1.44}, "bader_charge_e": -1.84, "bader_charges_e": {"Mo1": 0.4, "C2": 0.03, "C6": -0.1, "C9": -0.14, "C10": -0.27, "C12": -0.22, "C14": -0.23, "C16": -0.25, "C18": -0.21, "C20": 0.03, "C24": 0.06, "C27": -0.12, "C28": -0.12, "C30": -0.29, "C32": -0.17, "C34": -0.14, "C36": -0.18}, "work_function_eV": {"clean": 4.46, "with_it": 3.69}, "d_band_centre_of_the_bonded_atoms_when_clean_eV": -0.18, "largest_move_of_a_slab_atom_Å": 0.2, "wavenumbers_cm-1": "915i 51 68 83 91 99 102 109 115 138 157 166 182 192 205 208 222 255 258 279 311 327 345 365 382 411 416 464 473 507 532 543 545 559 587 631 647 673 710 727 747 748 768 775 806 820 832 842 860 879 887 918 927 935 948 957 975 992 996 1016 1028 1041 1048 1061 1064 1088 1103 1161 1169 1200 1226 1235 1248 1273 1279 1298 1302 1329 1346 1356 1356 1361 1363 1372 1405 1415 1426 1429 1440 1442 1454 1570 2627 2772 2839 2870 2911 2917 2941 2948 2952 2993 3009 3010 3014 3021 3023 3044 3049 3068 3096", "structure_Å": "Mo1 0.00 0.00 0.88; C2 -3.85 4.84 2.70; H3 -2.83 4.82 2.28; H4 -3.75 4.80 3.80; H5 -4.27 5.82 2.42; C6 -4.73 3.72 2.20; H7 -5.79 3.83 2.48; H8 -4.97 4.27 0.75; C9 -4.28 2.33 2.24; C10 -5.32 1.33 1.99; H11 -6.26 1.49 2.54; C12 -4.96 -0.05 1.65; H13 -5.53 -0.86 2.12; C14 -3.55 -0.36 1.37; H15 -3.25 -1.40 1.54; C16 -2.48 0.63 1.63; H17 -1.67 0.26 2.30; C18 -2.92 2.02 1.86; H19 -2.12 2.72 2.19; C20 1.18 2.06 4.90; H21 1.10 1.21 5.59; H22 0.76 2.95 5.41; H23 2.24 2.25 4.71; C24 0.43 1.78 3.59; H25 0.51 2.66 2.92; H26 -0.65 1.64 3.81; C27 0.98 0.56 2.89; C28 2.15 0.65 2.11; H29 2.54 1.64 1.87; C30 3.08 -0.49 1.94; H31 4.16 -0.27 2.17; C32 2.57 -1.79 2.32; H33 3.23 -2.64 2.51; C34 1.16 -1.88 2.57; H35 0.74 -2.88 2.76; C36 0.40 -0.74 3.03; H37 -0.47 -0.91 3.66; Mo(s) -0.42 -0.82 -1.54; Mo(s) 1.97 0.62 -1.47; Mo(s) -2.37 0.77 -0.56; Mo(s) 0.00 2.22 -0.66; Mo(s) 2.08 -1.51 0.17; Mo(s) -0.27 -2.96 0.02; Mo(s) -4.44 2.63 0.11; Mo(s) -6.70 1.09 0.08; Mo(s) -4.77 -0.44 -0.70; Mo(s) 4.57 -0.22 0.05"}}, "notes": ["Whatever has over nine atoms other than H is in a wider cell than the rest. Each energy is taken against its own cell's clean slab."], "doubts": ["Some of these results are doubtful; see the notes after them."], "notes_on_the_results": {"doubts": ["Mo(PhEt)2* has a ring that lies on the slab, and holds its Mo by only one carbon, so it's well on the way to splitting.", "Mo(cyclo[C(CHCH3)CHCHCHCHCH])(PhEt)* has a ring that lies on the slab, and holds its Mo by only one carbon, so it's well on the way to splitting."]}, "run_times": ["a search for a fragment's poses with the learned potential PET-MAD (136 atoms): 2,212 s on 16 vCPUs (Intel Xeon).", "a search for a step's saddles with the learned potential PET-MAD (136 atoms): 1,703 s on 16 vCPUs (AMD EPYC).", "rev-vdW-DF2 search for a saddle and its ends in our DFT code, with the learned potential PET-MAD choosing the steps, 2 runs (136 atoms): 2,422 to 2,600 s each on 16 vCPUs (Intel Xeon).", "rev-vdW-DF2 relaxation of a slab in our DFT code (99 atoms): 82 s on 16 vCPUs (AMD EPYC).", "rev-vdW-DF2 single point on a slab in our DFT code, with a search for lower electronic states, 3 runs (99 to 136 atoms): 55 to 1,547 s each on 16 vCPUs (AMD EPYC, Intel Xeon).", "r²SCAN+rVV10 single point on a slab in our DFT code, with a search for lower electronic states, 2 runs (99 to 136 atoms): 239 to 540 s each on 16 vCPUs (AMD EPYC).", "optB88-vdW single point on a slab in our DFT code, with a search for lower electronic states, 2 runs (99 to 136 atoms): 74 to 105 s each on 16 vCPUs (AMD EPYC).", "RPBE single point on a slab in our DFT code, with a search for lower electronic states, 2 runs (99 to 136 atoms): 40 to 101 s each on 16 vCPUs (AMD EPYC, Intel Xeon).", "searches for saddles and their ends with a learned potential, and not DFT (136 atoms): 28 s on one shared H100.", "rev-vdW-DF2 force constants of an adsorbate by finite differences in our DFT code, 7 runs (136 atoms): 1,040 to 4,545 s each on 16 vCPUs (AMD EPYC, Intel Xeon)."]}